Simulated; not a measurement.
{"formula": "RbPaO3", "space_group": "Pm-3m", "property": "spin–orbit splittings at the band edges", "method": {"name": "r²SCAN with spin–orbit coupling", "program": "dft", "known_error": "In our tests on 11 semiconductors with no atom heavier than tellurium, r²SCAN's split-off energies were typically 5% under the measured ones (in Carrier and Wei, arXiv:cond-mat/0403409), while its gaps are usually too narrow, and its spin splittings have had only one test against measurement (Sakano et al., arXiv:1205.3005)."}, "notes": ["The bands, and so the gap, were made self-consistent with spin–orbit coupling, with no atom moved.", "The crystal has an inversion, which with time reversal keeps every level twofold, so no band's spins are split.", "The remaining notes are on the crystal's structure and ground state.", "Few compounds of Pa have been made, so a missing competing phase is likelier than usual.", "Where empty 5f levels set the gap, that in r²SCAN can be far narrower than a hybrid functional's, and we haven't tested it against measurement.", "With spin–orbit coupling a gap in r²SCAN is usually too narrow, so it needn't be nearer the real one than the gap without."], "structure": {"cell": {"a": 4.382}, "sites": [["Rb", "1a", 0, 0, 0], ["Pa", "1b", 0.5, 0.5, 0.5], ["O", "3c", 0, 0.5, 0.5]], "relaxed_in": "r²SCAN", "starting_structure": "a calculated one from the Materials Project"}, "values": {"r²SCAN_gap_without_the_coupling_eV": 3.38, "r²SCAN_gap_with_the_coupling_eV": 2.7, "valence_top_at": "Γ", "conduction_bottom_at": "R", "valence_split_off_energy_eV": 1.64, "valence_spin_splitting_meV": 0, "valence_spin_splitting_coefficient_α_eV_Å": 0, "conduction_spin_splitting_meV": 0, "conduction_spin_splitting_coefficient_α_eV_Å": 0}, "ground_state": {"method": "r²SCAN", "program": "dft", "energy_above_hull_meV_per_atom": 0, "magnetic_order": "none"}, "notes_on_the_results": {"notes": ["Without the coupling, the valence edge at Γ is a threefold level. With it, the edge there is fourfold, counting spins, and a twofold level lies 1.64 eV lower, which is the split-off energy.", "Without the coupling, the conduction edge isn't a threefold level that lies clear of the other bands, so it gets no split-off energy."]}, "run_times": {"this_property": ["r²SCAN+SOC single point with band energies (5 atoms, 108 k-points, with a search for the band edges over many further k-points): 2 s on 16 vCPUs (AMD EPYC)."]}}